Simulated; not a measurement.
{"material": "amorphous Ge₂₈Sb₅Se₄₃Te₂₄", "family": "infrared chalcogenide glasses", "design": {"base": "Se", "second": "Te", "second_percent": 24, "third": "Ge", "third_percent": 28, "fourth": "Sb", "fourth_percent": 5}, "nominal_atomic_percent": {"Ge": 28.0, "Sb": 5.0, "Se": 43.0, "Te": 24.0}, "method": "One cell of this glass, which learned potentials quenched from the melt and DFT then relaxed. One cell's values scatter about the glass's. The melts were cooled under a load, which was chosen to bring six trial glasses near their measured densities. So fast a quench leaves more disorder than a real glass has, and the composition may really crystallise or unmix. VASP then calculated the cells in r²SCAN+rVV10 at one k-point, without spin. A learned potential proposes how the ions follow a strain or a field, and directions in which it slides are pinned. That can leave one cell's modulus a fifth too high. The moduli are Voigt's averages, an upper bound. Neighbours are counted within 0.4 Å of the sum of their covalent radii but not across four-membered rings, and their means are over the atoms. The mean bond length averages each kind of bond's median. The formation energy is from the elements' crystals and molecules, with no correction. The electrons' responses are plain r²SCAN's. The spectrum is of independent electrons on a finer mesh, with the empty bands raised by HSE06's shift. Tauc's line is fitted where α is 100,000 to 400,000 per cm. The index is at 1550 nm, from that spectrum alone. The index leaves out the defects' absorption, below the Tauc gap or under 0.25 eV in r²SCAN. A nearly gapless cell's index can be a fifth from the others'.", "check_against_measurements": {"summary": "Against measurements on chalcogenide films and glasses, this method's mean error, and its root-mean-square error in a change, were: density 3% low and 4% (32 cases, and 1 with no value); Young's modulus 14% low and 20% (32 cases); index 7% high and 11% (18 cases); dielectric constant κ 4% high and 24% (8 cases, and 2 with no value); Tauc gap 22% low and 29% (27 cases). Over amorphous materials of all sorts, they were 1% high and 2% for 50 bond lengths, and 1% high and 13% for 53 coordination numbers. Between like materials the Tauc gap did no better than predicting no change. There were too few cases to judge dielectric constant κ. No formation energy or thermal conductivity was compared.", "properties": {"density": {"bar": "met", "least_change_taken_as_resolved": "10%"}, "Young's modulus": {"bar": "missed, with an error in a change of 20%, against a bar of 13% and 44% for predicting no change", "least_change_taken_as_resolved": "22%"}, "refractive index": {"bar": "missed, with an error in a change of 11%, against a bar of 3.5% and 22% for predicting no change", "least_change_taken_as_resolved": "13%"}, "mean bond length": {"bar": "missed, with an error in a change of 2.7% among films, against a bar of 2% and 22% for predicting no change", "least_change_taken_as_resolved": "4%"}, "mean coordination number": {"bar": "missed, with an error in a change of 13% (15% among films), against a bar of 10% and 69% for predicting no change", "least_change_taken_as_resolved": "17%"}}, "failed": {"Tauc gap, between like materials": "an error in a change of 29%, against a bar of 9% and 24% for predicting no change"}}, "atoms_in_the_cell": {"Ge": 28, "Sb": 4, "Se": 43, "Te": 24}, "density_g_per_cm3": 4.75, "youngs_modulus_gpa": 17.453, "mean_coordination": 2.606, "mean_bond_length_angstrom": 2.494, "formation_energy_ev_per_atom": -0.115, "static_dielectric_constant": 13.283, "refractive_index": 3.086, "tauc_gap_ev": 0.9, "bulk_modulus_gpa": 14.577, "shear_modulus_gpa": 6.71, "electronic_dielectric_constant": 9.18, "hse06_gap_between_levels_at_gamma_ev": 1.246, "failures": [], "structure_from_the_learned_potential": {"cubic_cell_side_angstrom": 14.664, "positions_angstrom": {"Ge": [[5.019, 11.389, 13.321], [14.005, 13.238, 3.337], [13.911, 2.581, 7.076], [8.148, 7.802, 4.039], [7.832, 4.216, 4.429], [8.563, 4.508, 1.006], [0.478, 6.169, 0.077], [3.533, 3.84, 11.293], [1.861, 7.475, 4.927], [11.381, 4.227, 7.552], [2.078, 4.801, 2.391], [12.59, 9.989, 9.875], [10.134, 0.619, 11.506], [9.012, 4.141, 10.246], [1.105, 12.011, 8.936], [6.948, 1.829, 2.678], [14.425, 9.943, 3.68], [1.304, 1.174, 1.814], [9.55, 0.352, 0.678], [4.885, 11.918, 8.339], [10.09, 5.911, 13.217], [12.675, 0.119, 13.752], [13.208, 7.555, 12.702], [8.323, 6.432, 7.426], [3.592, 12.289, 11.557], [1.952, 1.652, 12.844], [6.001, 9.593, 1.421], [6.554, 13.109, 1.813]], "Sb": [[4.414, 7.363, 7.838], [9.986, 11.527, 11.15], [3.075, 1.651, 8.392], [11.6, 8.069, 2.409]], "Se": [[10.953, 5.159, 11.104], [9.941, 13.741, 13.362], [12.099, 1.786, 11.959], [5.998, 11.242, 3.13], [9.62, 2.877, 8.313], [14.564, 0.868, 3.711], [7.811, 8.486, 6.321], [13.249, 3.88, 8.964], [5.441, 0.072, 3.149], [0.801, 11.823, 4.649], [13.906, 5.277, 12.927], [5.916, 3.936, 3.048], [0.108, 8.467, 14.255], [12.797, 10.387, 1.957], [10.725, 6.492, 7.388], [8.878, 13.324, 2.194], [13.584, 7.89, 10.39], [3.547, 6.189, 11.661], [3.048, 8.974, 6.306], [14.403, 5.152, 2.146], [11.016, 8.132, 13.451], [5.08, 13.476, 10.145], [9.468, 5.837, 3.786], [0.232, 2.068, 14.491], [8.861, 2.115, 4.094], [6.938, 4.706, 6.534], [1.458, 8.547, 2.849], [12.543, 11.363, 11.788], [10.08, 13.743, 9.697], [2.391, 13.789, 1.41], [1.314, 2.977, 10.976], [10.33, 9.856, 9.178], [5.854, 13.427, 14.219], [9.514, 9.483, 3.039], [4.148, 2.48, 13.18], [4.751, 3.406, 9.326], [2.803, 12.445, 7.289], [10.91, 4.473, 0.186], [12.257, 3.35, 5.528], [7.915, 9.973, 0.029], [3.016, 2.611, 2.518], [3.199, 5.627, 4.345], [2.802, 5.802, 0.361]], "Te": [[2.243, 6.693, 9.522], [7.406, 6.227, 9.862], [14.358, 6.505, 6.022], [11.659, 12.421, 4.226], [7.952, 2.111, 11.47], [6.838, 9.801, 12.358], [1.571, 13.735, 12.436], [3.71, 9.834, 0.217], [11.776, 1.215, 1.475], [0.169, 12.632, 0.909], [6.937, 0.43, 7.393], [1.648, 3.262, 6.465], [12.7, 8.564, 5.193], [5.885, 7.449, 2.82], [13.688, 14.584, 7.134], [11.098, 14.332, 6.12], [5.633, 9.541, 9.221], [6.794, 12.48, 6.686], [13.82, 10.818, 7.721], [4.732, 1.489, 6.131], [1.99, 10.421, 10.762], [7.545, 1.951, 0.136], [7.565, 5.931, 13.514], [0.037, 14.236, 9.885]]}}, "structure_relaxed_by_dft": {"cubic_cell_side_angstrom": 14.641, "positions_angstrom": {"Ge": [[5.054, 11.284, 13.044], [13.717, 13.214, 3.385], [13.927, 2.631, 7.144], [8.101, 7.691, 4.029], [7.75, 4.081, 4.492], [8.762, 4.34, 1.126], [0.624, 6.196, 0.004], [3.58, 3.65, 11.381], [1.928, 7.544, 4.975], [11.413, 4.353, 7.541], [2.066, 4.851, 2.481], [12.501, 10.079, 9.807], [10.193, 0.719, 11.503], [9.031, 4.239, 10.273], [1.024, 12.163, 8.764], [6.856, 1.732, 2.634], [14.392, 9.911, 3.579], [1.169, 1.162, 1.975], [9.501, 0.339, 0.629], [5.02, 12.135, 7.951], [10.209, 5.961, 13.301], [12.775, 0.322, 13.811], [13.324, 7.614, 12.622], [8.262, 6.439, 7.421], [3.614, 12.284, 11.326], [1.949, 1.428, 12.908], [6.076, 9.533, 1.268], [6.439, 13.064, 1.659]], "Sb": [[4.418, 7.398, 7.971], [9.84, 11.674, 10.969], [3.074, 1.364, 8.44], [11.574, 7.939, 2.354]], "Se": [[10.939, 5.344, 11.107], [9.993, 13.746, 13.296], [12.123, 1.939, 11.933], [5.96, 11.172, 2.979], [9.72, 2.955, 8.395], [14.381, 0.833, 3.874], [7.624, 8.44, 6.285], [13.343, 4.186, 8.885], [5.259, 0.017, 2.997], [0.622, 11.843, 4.632], [13.989, 5.323, 12.833], [5.881, 3.865, 3.04], [0.412, 8.484, 14.022], [12.884, 10.131, 1.721], [10.654, 6.597, 7.381], [8.747, 13.323, 2.135], [13.572, 8.007, 10.3], [3.712, 6.004, 11.808], [2.973, 9.006, 6.503], [14.404, 5.32, 2.103], [11.177, 8.183, 13.525], [5.084, 13.57, 9.973], [9.42, 5.693, 3.889], [0.205, 2.054, 14.559], [8.673, 1.913, 4.198], [6.933, 4.614, 6.627], [1.65, 8.681, 2.916], [12.369, 11.425, 11.738], [10.151, 13.931, 9.593], [2.252, 13.744, 1.561], [1.344, 2.827, 11.064], [10.229, 9.859, 9.139], [5.839, 13.33, 14.011], [9.461, 9.347, 2.99], [4.131, 2.256, 13.285], [4.744, 3.181, 9.397], [2.727, 12.606, 7.145], [11.071, 4.448, 0.223], [12.237, 3.378, 5.538], [7.99, 9.997, 14.554], [2.858, 2.612, 2.731], [3.23, 5.649, 4.423], [2.91, 5.697, 0.418]], "Te": [[2.339, 6.719, 9.806], [7.37, 6.284, 9.87], [14.393, 6.517, 5.952], [11.405, 12.095, 4.108], [7.962, 2.173, 11.449], [6.954, 9.7, 12.2], [1.56, 13.518, 12.431], [3.823, 9.658, 14.625], [11.664, 1.219, 1.583], [0.001, 12.735, 0.921], [7.093, 0.467, 7.613], [1.756, 3.162, 6.623], [12.674, 8.534, 5.091], [5.86, 7.427, 2.738], [13.177, 0.178, 7.381], [10.341, 13.476, 6.238], [5.629, 9.704, 9.132], [7.524, 12.62, 6.53], [13.661, 10.936, 7.626], [4.87, 1.369, 6.247], [1.908, 10.489, 10.534], [7.485, 1.907, 0.084], [7.724, 6.002, 13.865], [14.519, 14.325, 9.781]]}}, "run_times": ["melt and quench on a learned NEP in LAMMPS, and an anneal on PET-MAD-S 1.6, 6 runs (99 to 101 atoms): 776 to 951 s each on 4 vCPUs (AMD EPYC).", "r²SCAN+rVV10 relaxation in VASP, 6 runs (99 to 101 atoms): 464 to 2,030 s each on 16 vCPUs (AMD EPYC, Intel Xeon).", "r²SCAN response to a field in VASP, 4 runs (99 to 101 atoms): 1,274 to 2,833 s each on 16 vCPUs (AMD EPYC, Intel Xeon).", "r²SCAN+rVV10 force constants in VASP, 4 runs (99 to 101 atoms): 488 to 837 s each on 16 vCPUs (AMD EPYC).", "r²SCAN+rVV10 elastic constants in VASP, 6 runs (99 to 101 atoms): 639 to 1,418 s each on 16 vCPUs (AMD EPYC, Intel Xeon).", "HSE06 levels in VASP, 4 runs (99 to 101 atoms): 141 to 250 s each on 16 vCPUs (AMD EPYC, Intel Xeon).", "r²SCAN optical spectrum in VASP, 4 runs (99 to 101 atoms): 428 to 678 s each on 16 vCPUs (AMD EPYC, Intel Xeon)."]}